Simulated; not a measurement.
{"formula": "C6H4S4", "space_group": "P2_1/c", "property": "spin–orbit splittings at the band edges", "method": {"name": "r²SCAN with spin–orbit coupling", "program": "dft", "known_error": "In our tests on 11 semiconductors with no atom heavier than tellurium, r²SCAN's split-off energies were typically 5% under the measured ones (in Carrier and Wei, arXiv:cond-mat/0403409), while its gaps are usually too narrow, and its spin splittings have had only one test against measurement (Sakano et al., arXiv:1205.3005)."}, "notes": ["The bands, and so the gap, were made self-consistent with spin–orbit coupling, with no atom moved.", "The crystal has an inversion, which with time reversal keeps every level twofold, so no band's spins are split."], "caution": "The crystal's structure or ground state is in some doubt; see the notes after the results.", "values": {"r²SCAN_gap_without_the_coupling_eV": 1.39, "r²SCAN_gap_with_the_coupling_eV": 1.39, "valence_top_at": "Γ", "conduction_bottom_at": "Γ", "valence_spin_splitting_meV": 0, "valence_spin_splitting_coefficient_α_eV_Å": 0, "conduction_spin_splitting_meV": 0, "conduction_spin_splitting_coefficient_α_eV_Å": 0}, "structure": {"cell": {"a": 13.692, "b": 3.867, "c": 17.972, "beta": 127.54}, "sites": [["C", "4e", 0.0015, 0.0752, 0.4667], ["C", "4e", 0.0553, 0.668, 0.6872], ["C", "4e", 0.0675, 0.1441, 0.8739], ["C", "4e", 0.4211, 0.1683, 0.3053], ["C", "4e", 0.456, 0.6455, 0.1402], ["C", "4e", 0.4962, 0.4244, 0.4644], ["H", "4e", 0.1104, 0.5762, 0.759], ["H", "4e", 0.1256, 0.0338, 0.8582], ["H", "4e", 0.359, 0.0782, 0.2335], ["H", "4e", 0.4045, 0.5368, 0.1622], ["S", "4e", 0.1324, 0.6532, 0.1475], ["S", "4e", 0.1388, 0.2085, 0.4876], ["S", "4e", 0.3552, 0.1567, 0.8544], ["S", "4e", 0.3734, 0.7079, 0.5253]], "relaxed_in": "r²SCAN+rVV10", "starting_structure": "a measured one from the Crystallography Open Database"}, "ground_state": {"method": "r²SCAN+rVV10", "program": "dft", "energy_above_hull_meV_per_atom": 290, "magnetic_order": "none"}, "notes_on_the_results": {"notes": ["Without the coupling, neither edge is a threefold level that lies clear of the other bands, so no split-off energy is given.", "The remaining notes are on the crystal's structure and ground state.", "In our tests on crystals of molecules, so narrow a gap in r²SCAN+rVV10 was typically 25 to 40% narrower than HSE06's, which may itself be too narrow."]}, "run_times": {"this_property": ["r²SCAN single point, 2 runs (56 atoms): 6 s (18 k-points) and 21 s (60 k-points) on 16 vCPUs (Intel Xeon).", "r²SCAN single point with band energies, 2 runs (56 atoms, 18 k-points): 21 s (bands at 39 k-points) and 21 s (bands at 19 k-points) on 16 vCPUs (Intel Xeon).", "r²SCAN+SOC single point with band energies (56 atoms, 18 k-points, with a search for the band edges over many further k-points): 34 s on 16 vCPUs (Intel Xeon).", "Together these used 27 vCPU-minutes."]}}